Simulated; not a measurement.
{"property": "binding of a point defect to a dislocation", "host": "Si", "host_structure": "diamond-cubic", "dislocation": "perfect 60° dislocation", "burgers_vector": "1/2⟨110⟩, 3.85 Å long", "line": "⟨110⟩", "glide_plane": "{111}", "form": "glide set, with a 5/7 ring and its core atoms paired along the line (rings as seen along the line)", "defect": "Mn in place of Si", "series": ["Substitutes for Si, and its vacancy, at the perfect 60° dislocation (glide set) in Si, by defect", "Mn in place of Si at the dislocations of Si, by dislocation", "Substitutional Mn at the perfect 60° dislocation (glide set) in diamond-cubic elements, by host"], "definition": "The defect's energy in the perfect crystal less that at its best place found at the core, each over the same cell without it, so that a positive value means attraction. The defect is defined by the atoms added and removed, and may take any shape. The main value has the Fermi level at the middle of each method's own gap, and on each side the charge that HSE06 makes stable there, among those found. The cores' own bands keep their filling.", "cell": "A periodic cell of 576 atoms, 15.4 Å long along the line, has two straight dislocations of opposite sign. Each lies 18 Å from the nearest other, and the cell was strained to cancel its mean stress, except along the line. They were begun undissociated, and the cell is too small for widely split partials. One dislocation takes the defect.", "method": "Plane-wave PAW DFT in our DFT code, at 0 K, with no vibrations or spin–orbit coupling. Every run has a cutoff of 330 eV (the middle of its fade, and below the program's default for many elements) and Gaussian smearing of 0.01 eV. r²SCAN relaxed the structures, at its own lattice. The values in HSE06 and a dielectric-dependent r²SCAN hybrid (8.5% exact exchange, which is 1/ε∞ in r²SCAN) are single points on those. Each supercell's energy follows our DFT code's search for lower electronic states, magnetic ones included. The reference is a perfect supercell of 576 atoms with the same length along the line. Forces are under 0.02 eV/Å, at the k-point (¼, ¼, ¼). Charged cells have Kumagai and Oba's correction, with r²SCAN's static permittivity (a mean of 11.7), and the two cells are aligned by the potential at the atoms farthest from the cores. A charge counts only where our own test finds its carriers bound to the defect, and not spread through the cell or along a core. A carrier that only a hybrid's own relaxation would trap is missed.", "search": "At the core the learned potential PET-OMat made 79 relaxations, from unlike sites and from random leaps. At each charge of the main search another learned potential relaxed 59 starts. DFT relaxed 14 structures: the lowest of those and some sites picked for their strain or bonding, and at other charges its own lowest and some with a bond opened. The perfect crystal was searched likewise, with 5 in DFT.", "known_errors": "This kind of calculation missed its small check against measurements. In Si, r²SCAN binds neutral O 44% and neutral B 90% more strongly than measured, and neutral Au 53% more weakly, though measurements average over sites. A weaker check of sites, mostly against images of nitride alloys, passed with 9 of 10: in eight cases in GaN, AlN and diamond (four from one experiment) r²SCAN puts the solute on the observed side of the core, as its size alone would, and in GaN it picks the dislocation that gathers more Al, but not the one that gathers more Mg. Binding energies in other hosts, and the charge levels, are unchecked. In 15 repeats, a cell with 1.8 times the atoms changed r²SCAN's binding by 0.025 eV (3%) on average, and by up to 0.08 eV (20%) for a charged dopant in GaAs. In 5, a longer line changed it by 0.016 eV (1%) on average. In 29 random cases, two searches from different seeds, one twice as wide and neither with exchanges of atoms, gave main values within 0.05 eV in 25. For a vacancy and an interstitial in SiC they differed by 0.6 and 0.7 eV (19 and 66%). In 6 cases the energy at some charge differed by over 0.1 eV, so the other charges and the levels are less sure. On 67 bindings in 14 semiconductors, r²SCAN in VASP differed by 0.024 eV (2%) on average, and at most by 0.18 eV (43%), for Cu in InP. That leaves out five in which VASP ended in another spin state, and those in which it gave no value. In 58 tests of r²SCAN, PBEsol and RPBE on small cells, these settings gave forces within 0.5% of those at 600 eV with the default cores.", "doubts": ["Some of these results are doubtful; see the notes after them."], "charge": {"at_the_core": 0, "in_the_perfect_crystal": 0}, "binding_energy_eV": {"r²SCAN": 1.38, "HSE06": 1.49, "dielectric-dependent r²SCAN hybrid": 1.42}, "agreement": "All find attraction. They span 0.11 eV, or 8% of their mean size.", "by_charge": {"+1": {"r²SCAN at the core": "5 Si at 2.40–2.99 Å, 4.0 μB", "r²SCAN in the perfect crystal": "4 Si at 2.42 Å, 2.0 μB", "binding_eV": {"r²SCAN": 1.42, "HSE06": 1.62}}, "0": {"r²SCAN at the core": "4 Si at 2.37–2.46 Å, 3.0 μB", "r²SCAN in the perfect crystal": "4 Si at 2.41 Å, 3.0 μB", "binding_eV": {"r²SCAN": 1.38, "HSE06": 1.49}}, "−1": {"r²SCAN at the core": "4 Si at 2.48–2.55 Å, 4.0 μB", "r²SCAN in the perfect crystal": "4 Si at 2.40–2.41 Å, 4.0 μB", "binding_eV": {"r²SCAN": 1.22, "HSE06": 1.42}}, "−2": {"r²SCAN at the core": "not calculated", "r²SCAN in the perfect crystal": "4 Si at 2.40 Å, 5.0 μB, and metastable, as freeing carriers to a band gains 0.11 eV"}}, "charge_levels": {"about": "Transitions between the charges that count, in eV above the perfect crystal's valence edge, so with no shallow, hydrogen-like ones. HSE06 has only the charges that r²SCAN makes stable in or near its gap, at the core or in the crystal. The core's are given only within the window in which the clean core stays neutral, as judged by the clean array's bands and by opening a bond to trap two carriers.", "r²SCAN": {"crystal's_gap": 0.77, "in_the_perfect_crystal": {"+1/0": 0.17, "0/−1": 0.51}, "window": [0.21, 0.34], "at_the_core": "none found", "binding_eV_with_the_Fermi_level_at_the_window's_ends": [1.38, 1.38]}, "HSE06": {"crystal's_gap": 1.15, "in_the_perfect_crystal": {"+1/0": 0.26, "0/−1": 0.61, "−1/−2": 1.0}, "window": [0.23, 0.73], "at_the_core": {"+1/0": 0.4, "0/−1": 0.68}, "binding_eV_with_the_Fermi_level_at_the_window's_ends": [1.62, 1.42]}}, "by_place": {"about": "r²SCAN's binding at each unlike place that it relaxed, with the charge 0 there and in the perfect crystal. It leaves out 2 where the defect didn't hold that charge or the other dislocation changed, which may be lower.", "columns": ["x from the core's middle (Å)", "y", "the clean site's volume (% over the crystal's)", "nearest atoms", "binding (eV)"], "rows": [[-1.3, 2.1, -0.3, "4 Si at 2.37–2.46 Å", 1.38], [-0.9, 0.8, 2.6, "7 Si at 2.37–2.82 Å", 1.36], [-0.1, 0.3, 1.1, "6 Si at 2.38–2.87 Å", 1.2], [-1.6, 3.2, -9.1, "6 Si at 2.26–2.72 Å", 0.94], [-9.8, 8.6, 0.2, "4 Si at 2.40–2.43 Å", 0.09, "between the dislocations"]]}, "structures_in_r²SCAN": {"about": "Of the main states. Atoms are given in Å from the guest, with z along the line, and at the core y normal to {111}. The crystal's nearest neighbours are 2.36 Å apart. A Löwdin charge depends on its basis, and suits only a comparison of the two places.", "clean_core": {"period_ang": 7.7, "in_7.70_ang_of_line": {"rings_of_3_4_5_or_7_atoms": {"5": 5, "7": 6}, "atoms_without_their_four_usual_neighbours": {}}, "shortest_and_longest_bonds_ang": {"Si–Si": [2.28, 2.54]}, "least_and_greatest_bond_angle_deg": [91, 138]}, "at_the_core": {"ang_from_the_core's_middle": 2.5, "side": "the extra half-plane's (compressed)", "clean_site's_Voronoi_volume_percent_over_the_crystal's": -0.3, "clean_site's_neighbours": {"Si": 4}, "electron's_potential_energy_at_the_clean_site_over_the_far_atoms'_eV": 0.26, "nearest_atoms": "4 Si at 2.37–2.46 Å", "ang_off_its_site": 0.7, "host_atoms_that_moved_over_0.3_bonds": 0, "Lowdin_charge_e": 0.83, "moment_added_to_the_cell_muB": 3.0, "guest's_Hirshfeld_moment_muB": 3.39, "atoms": ["Mn 0.00 0.00 0.00", "Si -0.47 1.47 -1.80", "Si -0.66 1.18 2.00", "Si 0.78 -1.56 1.67", "Si 2.12 1.17 -0.43", "Si -1.02 -2.73 0.71", "Si -2.56 0.41 -1.54", "Si -2.15 -1.93 -1.32", "Si -2.76 0.30 2.26", "Si 3.32 0.51 1.47", "Si 3.01 -1.79 1.21", "Si 0.33 0.73 -3.82", "Si -3.83 1.12 0.32", "Si -2.37 -2.05 2.52", "Si 0.29 0.63 4.02", "Si -0.78 3.51 1.94", "Si 3.39 0.47 -2.32", "Si -0.77 3.72 -1.88"]}, "in_the_perfect_crystal": {"nearest_atoms": "4 Si at 2.41 Å", "ang_off_its_site": 0.03, "host_atoms_that_moved_over_0.3_bonds": 0, "Lowdin_charge_e": 0.85, "moment_added_to_the_cell_muB": 3.0, "guest's_Hirshfeld_moment_muB": 3.49, "relaxation_volume_from_the_cell's_pressure_ang3": 2.8, "atoms": ["Mn 0.00 0.00 0.00", "Si 0.04 2.40 -0.11", "Si 1.06 -0.88 1.97", "Si -2.25 -0.87 0.05", "Si 1.14 -0.74 -2.00", "Si -1.09 3.09 1.86", "Si 3.28 -0.03 1.88", "Si -3.29 -0.02 -1.91", "Si 1.10 -3.12 -1.92", "Si -0.02 -0.03 3.86", "Si 2.25 3.16 -0.04", "Si -3.36 -0.03 1.94", "Si 3.36 0.00 -1.97", "Si 0.00 0.00 -3.90", "Si -1.12 3.17 -1.99", "Si -2.24 -3.20 0.01", "Si 1.11 -3.21 1.94"]}}, "notes_on_the_results": {"doubts": ["In r²SCAN the clean cell would itself take up charge at that Fermi level, so the neutral line isn't the true reference there."]}, "run_times": ["r²SCAN relaxation of the host alone in the dipole's cell, with a search for lower electronic states, in our DFT code (576 atoms): 521 s on 32 vCPUs (Intel Xeon).", "a search of a defect's sites and shapes, with the learned potential PET-OMat, 2 runs (576 atoms): 196 to 354 s each on 16 vCPUs (AMD EPYC, Intel Xeon).", "r²SCAN relaxation of the defect in the dipole's cell, with a search for lower electronic states, in our DFT code, 14 runs (576 atoms): 47 to 77 s each on one H100.", "relaxations with a learned potential, and not DFT, 7 runs (576 atoms): 5 to 12 s each on one shared H100.", "HSE06 single point of the defect in the dipole's cell, with a search for lower electronic states, in our DFT code, 3 runs (576 atoms): 106 to 115 s each on one H100.", "HSE06 single point of the host alone in the dipole's cell, with a search for lower electronic states, in our DFT code (576 atoms): 46 s on one H200.", "r²SCAN relaxation of carriers that the clean core traps, in the dipole's cell, with a search for lower electronic states, in our DFT code, 2 runs (576 atoms): 480 to 506 s each on 32 vCPUs (AMD EPYC).", "dielectric-dependent r²SCAN hybrid single point of the defect in the dipole's cell, with a search for lower electronic states, in our DFT code (576 atoms): 140 s on one H100.", "dielectric-dependent r²SCAN hybrid single point of the host alone in the dipole's cell, with a search for lower electronic states, in our DFT code (576 atoms): 60 s on one H200.", "r²SCAN relaxation of the host alone in the perfect supercell, with a search for lower electronic states, in our DFT code (576 atoms): 321 s on 32 vCPUs (AMD EPYC).", "r²SCAN relaxation of the defect in the perfect supercell, with a search for lower electronic states, in our DFT code, 2 runs (576 atoms): 1,828 to 3,883 s each on 32 vCPUs (Intel Xeon).", "r²SCAN relaxation of the defect in the perfect supercell, with a search for lower electronic states, in our DFT code, 3 runs (576 atoms): 46 to 98 s each on one H100.", "HSE06 single point of the defect in the perfect supercell, with a search for lower electronic states, in our DFT code, 4 runs (576 atoms): 85 to 153 s each on one H100.", "HSE06 single point of the host alone in the perfect supercell, with a search for lower electronic states, in our DFT code (576 atoms): 47 s on one H100.", "dielectric-dependent r²SCAN hybrid single point of the defect in the perfect supercell, with a search for lower electronic states, in our DFT code (576 atoms): 96 s on one H100.", "dielectric-dependent r²SCAN hybrid single point of the host alone in the perfect supercell, with a search for lower electronic states, in our DFT code (576 atoms): 56 s on one H200."]}